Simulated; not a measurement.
{"formula": "AmHP4O12", "space_group": "P-1", "property": "magnetic ground state among collinear orders", "method": {"name": "r²SCAN", "program": "dft", "known_error": "On compounds of Ce, Yb and the actinides in our tests, it told rightly whether a magnet has a net moment or is an antiferromagnet in 29 of 41, and gave moments to 30 of 43 that have no magnetic order."}, "notes": ["The moments are spins alone, and a site's is that within a sphere whose radius is about 0.4 of its atom's shortest bond.", "The values with spin–orbit coupling rest on a further run, with no atom moved and the spins started along c. All the others leave it out.", "Nearly all the compounds of Am from which the hull is built are copies of like elements' compounds, so a missing competing phase is likelier than usual.", "A partly filled 5f shell has several states in r²SCAN, and a calculation can end in one that is up to 0.1 eV per atom above the lowest, with another gap and another ranking of the magnetic orders. In our tests against measurement, r²SCAN bound trivalent americium too weakly, by about 0.8 eV for each Am atom, and tetravalent by 0.4. So it can make americium divalent where it really isn't.", "The moments on americium are the spins alone, without the orbital moment. In trivalent americium, the usual kind, the orbital moment cancels the spin, so americium may really have no moment.", "This is the lowest state found from 16 collinear starts.", "r²SCAN puts the filled 5f levels of americium too high and the empty ones too low, so the real gap may be much wider than r²SCAN's, as it was by 1.5 to 2 eV in our tests of three dioxides.", "With spin–orbit coupling a gap in r²SCAN is usually too narrow, so it needn't be nearer the real one than the gap without."], "caution": "Some of these results are doubtful; see the notes after them.", "values": {"magnetic_order": "ferromagnetic", "kind_of_order_is_decided_in_this_method": false, "net_moment_μB_per_formula_unit": 6.0, "magnetisation_T": 0.3, "site_moments_μB": {"Am": 5.47}, "with_spin_orbit": {"sizes_of_spin_moments_μB": {"Am": 5.28}, "net_spin_moment_μB_per_formula_unit": 5.83}, "without_it_on_the_same_k_points": {"sizes_of_spin_moments_μB": {"Am": 5.47}, "net_spin_moment_μB_per_formula_unit": 6.0}}, "structure": {"cell": {"a": 7.203, "b": 8.61, "c": 8.953, "alpha": 99.16, "beta": 112.29, "gamma": 106.88}, "sites": [["Am", "2i", 0.0947, 0.263, 0.2594], ["H", "2i", 0.4805, 0.8569, 0.7479], ["P", "2i", 0.0753, 0.3808, 0.6597], ["P", "2i", 0.2163, 0.192, 0.8952], ["P", "2i", 0.3824, 0.7147, 0.4168], ["P", "2i", 0.4261, 0.873, 0.155], ["O", "2i", 0.0586, 0.0268, 0.763], ["O", "2i", 0.0995, 0.5621, 0.697], ["O", "2i", 0.1669, 0.3141, 0.5525], ["O", "2i", 0.172, 0.349, 0.8404], ["O", "2i", 0.1766, 0.7442, 0.4226], ["O", "2i", 0.1945, 0.8075, 0.0325], ["O", "2i", 0.2455, 0.2166, 0.0714], ["O", "2i", 0.3168, 0.5431, 0.3013], ["O", "2i", 0.4484, 0.2326, 0.404], ["O", "2i", 0.454, 0.2289, 0.9041], ["O", "2i", 0.4381, 0.9367, 0.8088], ["O", "2i", 0.4646, 0.8588, 0.3372]], "relaxed_in": "r²SCAN", "starting_structure": "a guess, made by putting other elements into another crystal's structure, with its cell estimated from like compounds, by learned potentials and a fit to DFT's volumes"}, "ground_state": {"method": "r²SCAN", "program": "dft", "energy_above_hull_meV_per_atom": 0}, "notes_on_the_results": {"notes": ["The lowest orders that were compared lie within 1 meV per magnetic atom of each other, so in this method the crystal would order only below about 10 K, if at all, unless other pairs of spins couple more strongly.", "The magnetic order is undecided, since the lowest states are too close to rank with confidence. One of them has opposed spins and no net moment, and the values are for another."]}}